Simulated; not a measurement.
{"formula": "VW2Si6", "space_group": "C222", "property": "electric field gradients and quadrupole couplings", "method": {"name": "r²SCAN", "program": "dft", "known_error": "In our tests on 74 crystals, 83 quadrupole couplings of various elements lay typically 10% from the measured ones, and within 25% four times in five, though small ones can be far off."}, "notes": ["The gradients are for atoms at rest. Vzz is the tensor's principal value of largest size. A coupling is the size of eQVzz/h, for the isotope's tabulated quadrupole moment Q (Stone, IAEA, INDC(NDS)-0833, 2021). A site's number counts its element's sites in the structure's order.", "Spin–orbit coupling is left out, which can move the gradients at and beside W. In our tests it moved some heavy elements' by next to nothing, and Bi's in Bi₂Se₃ by over half.", "We haven't compared a gradient at W with measurement, so the known error doesn't cover it."], "caution": "Some of these results are doubtful; see the notes after them.", "values": {"sites": {"V": {"Vzz_1e21_V_per_m2": -2.11, "asymmetry": 0.31, "Vzz_axis": "along a", "isotope": "51V", "quadrupole_coupling_size_MHz": 2.65, "highest_NQR_line_MHz": 0.563}, "W": {"Vzz_1e21_V_per_m2": -8.79, "asymmetry": 0.09}, "Si1": {"Vzz_1e21_V_per_m2": -1.76, "asymmetry": 0.45}, "Si2": {"Vzz_1e21_V_per_m2": -1.8, "asymmetry": 0.78}}}, "structure": {"cell": {"a": 4.58, "b": 7.963, "c": 6.454}, "sites": [["V", "2a", 0, 0, 0], ["W", "4k", 0.25, 0.25, 0.6659], ["Si", "4g", 0, 0.3397, 0], ["Si", "8l", 0.2475, 0.4199, 0.328]], "relaxed_in": "r²SCAN", "starting_structure": "a calculated one from the Alexandria database"}, "ground_state": {"method": "r²SCAN", "program": "dft", "energy_above_hull_meV_per_atom": 32, "magnetic_order": "none"}, "notes_on_the_results": {"notes": ["By Löwdin's projections, V's d orbitals hold 4.28 electrons, and dxy + dx²−y² − (dxz + dyz)/2 − dz² is −0.07, with z along the axis of Vzz. These counts move charge from anions to cations, so they compare only between sites with like neighbours, and to about 0.03 electron. A positive imbalance makes Vzz more positive, but uneven p orbitals, which aren't counted, often outweigh it.", "At W, Si1 and Si2, a coarser mesh of k-points may change the gradient by up to a quarter, or by 0.04 × 10²¹ V/m² where it is small."]}, "run_times": {"this_property": ["r²SCAN single point with electric field gradients, 2 runs (9 atoms): 13 s (1,764 k-points) and 26 s (3,564 k-points) on 16 vCPUs (AMD EPYC).", "r²SCAN single point (9 atoms, 768 k-points): 32 s on 4 vCPUs (AMD EPYC).", "Together these used 13 vCPU-minutes."]}}